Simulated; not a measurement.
{"formula": "Cr2FeIr", "space_group": "Immm", "property": "electric field gradients and quadrupole couplings", "method": {"name": "r²SCAN", "program": "dft", "known_error": "These runs use the DFT code's usual PAW data, as the ground state did."}, "notes": ["The gradients are for atoms at rest. Vzz is the tensor's principal value of largest size. A coupling is the size of eQVzz/h, for the isotope's tabulated quadrupole moment Q (Stone, IAEA, INDC(NDS)-0833, 2021).", "Spin–orbit coupling is left out, which can move the gradients at and beside Ir. In our tests it moved some heavy elements' by next to nothing, and Bi's in Bi₂Se₃ by over half.", "The gradients are those of the magnetic state, whose order, uneven filling of the orbitals or slight distortion can give a site a gradient or an asymmetry that the structure's symmetry forbids. Where it makes a site's atoms differ, the largest is given. An NQR line leaves out the hyperfine field of that order, which would split it.", "The remaining notes are on the crystal's structure and ground state.", "r²SCAN puts the magnetic metals Cr, Fe and Co too low in energy beside many of their compounds, so one that has been made can seem unstable, most of all where that element is among its competing phases.", "r²SCAN can give a metal moments that are too large, or that the real one lacks, and can choose the wrong order.", "r²SCAN's large moments on Cr made several metals' volumes over 5% too large in our tests."], "caution": "Some of these results are doubtful; see the notes after them.", "values": {"sites": {"Cr": {"Vzz_1e21_V_per_m2": -1.6, "asymmetry": 0.9, "isotope": "53Cr", "quadrupole_coupling_size_MHz": 5.81, "highest_NQR_line_MHz": 3.28}, "Fe": {"Vzz_1e21_V_per_m2": -2.58, "asymmetry": 0.7}, "Ir": {"Vzz_1e21_V_per_m2": 5.19, "asymmetry": 0.74, "Vzz_axis": "along a", "isotope": "191Ir", "quadrupole_coupling_size_MHz": 102, "highest_NQR_line_MHz": 55.7}}}, "structure": {"cell": {"a": 3.545, "b": 3.777, "c": 7.945}, "sites": [["Cr", "4i", 0, 0, 0.2439], ["Fe", "2b", 0, 0.5, 0.5], ["Ir", "2d", 0.5, 0, 0.5]], "relaxed_in": "r²SCAN", "starting_structure": "a calculated one from the Alexandria database"}, "ground_state": {"method": "r²SCAN", "program": "dft", "energy_above_hull_meV_per_atom": 101, "magnetic_order": "antiferromagnetic"}, "notes_on_the_results": {"notes": ["By Löwdin's projections in the DFT code, Ir's d orbitals hold 8.08 electrons, and dxy + dx²−y² − (dxz + dyz)/2 − dz² is 0.00, with z along the axis of Vzz. These counts move charge from anions to cations, so they compare only between sites with like neighbours, and to about 0.03 electron. A positive imbalance makes Vzz more positive, but uneven p orbitals, which aren't counted, often outweigh it.", "The gradient at Ir is less sure than the known error says.", "At Cr and Fe, a coarser mesh of k-points may change the gradient by up to a quarter, or by 0.04 × 10²¹ V/m² where it is small.", "Where the asymmetry is near 1, Vzz's sign and axis say little.", "The remaining notes are on the crystal's structure and ground state.", "The crystal's relaxation began in space group I4/mmm with 4 atoms in the primitive cell, and didn't keep that symmetry."]}, "run_times": {"this_property": ["r²SCAN single point with electric field gradients (8 atoms, 3,744 k-points, spin-polarised): 39 s on 16 vCPUs (Intel Xeon).", "r²SCAN single point with electric field gradients on a coarser k-mesh as a check (8 atoms, 1,716 k-points, spin-polarised): 52 s on 16 vCPUs (Intel Xeon).", "r²SCAN single point (8 atoms, 784 k-points, spin-polarised): 45 s on 16 vCPUs (AMD EPYC).", "Together these used 36 vCPU-minutes."]}}